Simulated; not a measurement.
{"material": "amorphous SiO₂/largely crystalline HfO₂ with an oxide layer of 50% In and 50% Nd", "family": "dipole layers between amorphous silica and largely crystalline hafnia", "design": {"dopant": "Nd", "codopant": "In", "share": 50}, "added_cations_1e14_per_cm2": {"In": 3.63, "Nd": 3.63}, "method": "Learned potentials made this structure. NEP89 quenched the two films, and PET-MAD relaxed them, and then, with every mass set to 25 u, melted the middle of the stack at 5000 K, held it at 3200 K for 4.5 ps, cooled it to 1400 K in 9 ps and then to 100 K, and relaxed it. r²SCAN in our DFT code at 500 eV (PAW, Γ point, dipole correction) then relaxed it for up to 12 steps, towards 0.12 eV/Å. Atoms tagged 0 stayed where the potentials put them, and those tagged 2 moved as one body. The undoped stacks' and crystalline oxides' values were calculated beforehand in our DFT code, with the same PAW files. A threshold shift is the vacuum step of a blank, which is the same stack with a layer of HfO₂, less this stack's. The learned potential is poor for open 4f shells, so it melted La in place of Nd, and only the DFT relaxation tells the two apart. There Nd is trivalent, with its 4f electrons held in the core, so their levels are left out of the gap.", "check_against_measurements": "This method missed its check: for six elements, differences between mean shifts were 0.32 V off, where 0.25 was allowed and predicting no change gives 0.44. That supports a large change's direction, and not its size. The other quantities are unchecked. No measured shift was compared for In. No measured shift was compared for Nd.", "limits": "There is no silicon channel, gate metal or fixed charge, and the layer was put at the interface by hand. The potentials have no explicit long-range electrostatics. PET-MAD's energies favour large dipoles more than r²SCAN's do, so it probably exaggerates differences between layers. The slab's free faces can set its gap. The melt's height is fixed by an assumed volume for each oxide, which the added thickness mostly repeats.", "note": "This is one small glass. Its step scatters from glass to glass by 0.6 to 1.2 V, depending on the layer, so only the mean of many is a prediction. A state's shares are as our DFT code divides it among the atoms, and another division would give other shares.", "caution": "Some of these results are doubtful; see the notes after them.", "zero_of_the_shifts": "The blank only adds HfO₂ to HfO₂, which should shift nothing, yet its vacuum step lies 0.26 ± 0.05 V from that of the stack with no layer, for an unknown cause. So the zero of these shifts is unsure by about that much, and those from the blank were mostly more negative than the measured ones.", "threshold_shift_of_all_cells_V": {"mean": -0.443, "standard_error": 0.072, "cells": 127, "mean_from_the_stack_with_no_layer": -0.181}, "r2SCAN": {"vacuum_step_hafnia_less_silica_eV": -2.174, "slab_gap_eV": 3.373, "highest_filled_state_shares": {"Si": 0.02, "O": 0.96, "Hf": 0.0, "In": 0.01, "Nd": 0.0}, "lowest_empty_state_shares": {"Si": 0.05, "O": 0.52, "Hf": 0.01, "In": 0.41, "Nd": 0.01}, "threshold_shift_V": 0.694, "largest_force_left_eV_per_angstrom": 0.088, "dopants": {"In": {"effective_coordination_number": 4.02, "oxygen_bond_angstrom": 2.116, "share_of_its_oxygens_on_Si": 0.6, "share_of_its_oxygens_on_Hf": 0.47}, "Nd": {"effective_coordination_number": 6.07, "oxygen_bond_angstrom": 2.404, "share_of_its_oxygens_on_Si": 0.45, "share_of_its_oxygens_on_Hf": 0.59}}, "Si_O_Si_bridges": 39, "oxygens_on_one_Si": 19, "O_O_bonds": 0}, "structure_from_the_learned_potentials": {"cell_angstrom": [10.5, 10.5, 29.0], "elements": "Si O Si O O O O O O Si O O Si O O O Si O O O Si O O O Si O O O O O Si O Si Si Si Si Si Si O O O O O Si Si O O O Si O O Si O Si Si O O Si O Si O O O O Si O O O O O Si O O Hf O O O O O O O O Hf Hf O Hf O O Hf O O O O O O O O O Hf Hf Hf Hf Hf Hf Hf O Hf O O O O O Hf Hf Hf Hf O O O Hf O O O Hf O O O Hf O O O O O Hf Hf O O O O Hf O Hf O O O In Nd O O O Nd In O O O O Nd In O O Nd In O O", "tags": "00101001100001000111111100000101000011100011011011010110011001000110111021122122111211212121211222121211122111121121221122221122221212211212122111111111111111111111", "positions_angstrom": [[4.132, 8.754, 5.823], [2.688, 8.373, 5.121], [10.277, 8.528, 14.811], [7.721, 10.191, 6.184], [8.513, 9.075, 11.166], [3.812, 10.216, 6.431], [1.936, 1.716, 5.942], [3.811, 3.222, 9.824], [2.77, 0.967, 10.785], [5.612, 3.394, 6.535], [0.353, 2.418, 8.031], [10.269, 0.332, 6.537], [8.254, 7.881, 8.358], [6.228, 3.166, 10.681], [8.756, 3.938, 7.794], [3.432, 5.638, 8.241], [9.342, 2.672, 8.625], [4.672, 4.559, 13.798], [0.203, 4.203, 12.002], [5.353, 5.479, 10.058], [4.878, 6.878, 10.754], [4.123, 6.683, 12.175], [10.026, 1.707, 12.655], [8.257, 3.722, 12.756], [0.407, 1.832, 6.493], [3.043, 1.366, 8.211], [9.001, 9.326, 8.341], [4.945, 4.82, 6.112], [0.233, 7.231, 5.443], [1.396, 6.672, 10.042], [9.237, 6.753, 5.881], [3.824, 7.598, 9.73], [8.638, 3.799, 6.167], [2.546, 6.866, 8.866], [3.883, 5.871, 6.686], [1.753, 7.31, 5.968], [1.536, 3.973, 12.906], [9.159, 2.896, 16.448], [5.178, 0.932, 9.753], [9.83, 2.774, 5.666], [2.514, 5.866, 5.791], [5.71, 3.415, 8.139], [4.844, 1.538, 12.269], [3.174, 1.558, 12.243], [7.04, 8.724, 5.965], [8.658, 8.337, 15.288], [0.108, 8.774, 13.133], [8.46, 1.379, 8.147], [5.262, 3.934, 9.626], [9.319, 2.88, 10.242], [4.424, 7.41, 6.711], [7.859, 7.632, 11.178], [5.634, 8.903, 5.161], [3.729, 5.82, 13.468], [9.455, 3.093, 11.874], [9.16, 6.843, 7.504], [8.917, 5.226, 5.453], [3.678, 1.61, 9.615], [8.082, 7.05, 9.691], [3.354, 1.25, 6.642], [6.888, 8.104, 7.487], [2.455, 0.752, 13.415], [7.098, 3.296, 5.87], [4.581, 2.198, 6.131], [8.854, 0.055, 7.297], [4.973, 2.167, 15.513], [7.359, 1.13, 11.61], [1.863, 7.658, 7.588], [6.227, 7.64, 11.298], [2.103, 5.502, 13.04], [6.0, 1.58, 10.991], [8.114, 7.74, 5.218], [9.142, 1.477, 23.824], [0.926, 1.346, 14.586], [7.956, 4.867, 20.148], [6.333, 1.475, 23.875], [9.142, 4.98, 23.822], [8.025, 8.471, 20.184], [1.403, 3.226, 22.063], [3.898, 8.476, 23.826], [6.612, 5.15, 16.178], [1.996, 4.83, 16.746], [7.996, 10.293, 15.796], [10.437, 10.224, 23.451], [8.585, 3.446, 17.909], [4.255, 2.925, 19.724], [3.893, 1.482, 23.82], [5.632, 6.272, 18.764], [7.77, 1.477, 22.352], [5.299, 1.251, 19.626], [3.934, 6.725, 21.866], [0.036, 6.791, 14.564], [9.148, 8.478, 23.825], [3.019, 2.998, 18.139], [5.531, 3.688, 18.424], [3.89, 4.98, 23.826], [6.332, 4.975, 23.876], [3.928, 3.233, 21.866], [7.044, 4.943, 18.102], [5.187, 6.726, 23.451], [9.243, 10.096, 19.663], [2.521, 4.978, 22.35], [9.313, 3.301, 19.832], [9.488, 6.704, 19.715], [4.026, 6.955, 19.673], [6.653, 3.227, 22.062], [10.44, 6.726, 23.447], [8.392, 9.984, 17.862], [0.036, 4.997, 20.115], [10.021, 10.329, 14.898], [7.348, 0.169, 13.982], [9.179, 3.225, 21.868], [1.534, 4.739, 18.683], [1.613, 1.469, 17.91], [7.77, 4.977, 22.351], [4.025, 10.288, 19.822], [9.182, 10.225, 21.867], [1.083, 4.977, 23.873], [8.327, 6.578, 18.092], [1.452, 8.53, 18.377], [1.082, 1.476, 23.879], [6.339, 8.478, 23.877], [6.656, 10.226, 22.059], [5.182, 3.227, 23.449], [3.064, 7.278, 17.964], [2.714, 1.438, 20.204], [6.658, 6.728, 22.065], [5.19, 10.225, 23.45], [1.406, 10.227, 22.063], [3.932, 10.223, 21.868], [0.008, 8.437, 19.838], [9.182, 6.728, 21.865], [0.531, 10.474, 18.645], [2.525, 8.478, 22.352], [2.519, 1.477, 22.352], [0.572, 2.925, 18.919], [3.034, 5.018, 20.043], [1.409, 6.728, 22.057], [0.617, 6.604, 18.289], [10.433, 3.225, 23.452], [9.304, 4.173, 15.52], [7.774, 8.477, 22.353], [1.089, 8.475, 23.874], [2.627, 8.548, 20.185], [8.046, 1.857, 15.882], [1.681, 6.596, 15.843], [8.324, 5.825, 14.476], [5.175, 8.659, 19.742], [3.118, 10.247, 17.992], [2.3, 1.05, 16.021], [6.719, 8.303, 18.091], [0.418, 6.991, 11.911], [3.532, 6.586, 14.889], [1.214, 3.29, 14.314], [2.692, 3.101, 12.222], [8.749, 6.682, 12.182], [4.304, 4.259, 16.214], [8.885, 10.424, 12.563], [0.058, 2.034, 16.528], [8.505, 1.464, 20.173], [6.597, 2.419, 13.85], [4.289, 0.414, 16.246], [6.026, 9.84, 16.366], [0.902, 8.542, 16.164]]}, "structure_after_r2SCAN": {"cell_angstrom": [10.5, 10.5, 29.0], "elements": "Si O Si O O O O O O Si O O Si O O O Si O O O Si O O O Si O O O O O Si O Si Si Si Si Si Si O O O O O Si Si O O O Si O O Si O Si Si O O Si O Si O O O O Si O O O O O Si O O Hf O O O O O O O O Hf Hf O Hf O O Hf O O O O O O O O O Hf Hf Hf Hf Hf Hf Hf O Hf O O O O O Hf Hf Hf Hf O O O Hf O O O Hf O O O Hf O O O O O Hf Hf O O O O Hf O Hf O O O In Nd O O O Nd In O O O O Nd In O O Nd In O O", "tags": "00101001100001000111111100000101000011100011011011010110011001000110111021122122111211212121211222121211122111121121221122221122221212211212122111111111111111111111", "positions_angstrom": [[4.132, 8.754, 5.823], [2.688, 8.373, 5.121], [10.343, 8.369, 14.626], [7.721, 10.191, 6.184], [8.532, 9.006, 11.122], [3.812, 10.216, 6.431], [1.936, 1.716, 5.942], [3.861, 3.171, 9.844], [2.911, 0.8, 10.71], [5.612, 3.394, 6.535], [0.353, 2.418, 8.031], [10.269, 0.332, 6.537], [8.254, 7.881, 8.358], [6.28, 3.168, 10.67], [8.756, 3.938, 7.794], [3.432, 5.638, 8.241], [9.342, 2.672, 8.625], [4.794, 4.28, 13.684], [0.259, 4.14, 12.012], [5.39, 5.473, 10.004], [4.895, 6.846, 10.728], [4.236, 6.52, 12.172], [10.086, 1.627, 12.585], [8.332, 3.661, 12.805], [0.407, 1.832, 6.493], [3.043, 1.366, 8.211], [9.001, 9.326, 8.341], [4.945, 4.82, 6.112], [0.233, 7.231, 5.443], [1.398, 6.61, 10.025], [9.237, 6.753, 5.881], [3.805, 7.583, 9.759], [8.638, 3.799, 6.167], [2.546, 6.866, 8.866], [3.883, 5.871, 6.686], [1.753, 7.31, 5.968], [1.617, 3.812, 12.858], [9.296, 2.736, 16.255], [5.293, 0.935, 9.663], [9.83, 2.774, 5.666], [2.514, 5.866, 5.791], [5.71, 3.415, 8.139], [4.94, 1.452, 12.204], [3.272, 1.389, 12.171], [7.04, 8.724, 5.965], [8.728, 8.156, 15.099], [0.202, 8.672, 12.985], [8.46, 1.379, 8.147], [5.291, 3.922, 9.624], [9.331, 2.883, 10.239], [4.424, 7.41, 6.711], [7.84, 7.579, 11.149], [5.634, 8.903, 5.161], [3.882, 5.578, 13.413], [9.501, 3.037, 11.867], [9.16, 6.843, 7.504], [8.917, 5.226, 5.453], [3.766, 1.564, 9.576], [8.069, 7.006, 9.663], [3.354, 1.25, 6.642], [6.888, 8.104, 7.487], [2.579, 0.544, 13.328], [7.098, 3.296, 5.87], [4.581, 2.198, 6.131], [8.854, 0.055, 7.297], [5.045, 1.943, 15.424], [7.457, 1.156, 11.557], [1.863, 7.658, 7.588], [6.213, 7.666, 11.243], [2.258, 5.29, 13.05], [6.087, 1.569, 10.925], [8.114, 7.74, 5.218], [9.244, 1.238, 23.59], [1.009, 1.148, 14.45], [8.038, 4.653, 19.909], [6.436, 1.236, 23.641], [9.245, 4.741, 23.588], [8.111, 8.231, 19.947], [1.506, 2.987, 21.829], [4.001, 8.237, 23.592], [6.738, 4.779, 15.899], [2.119, 4.628, 16.544], [8.05, 10.124, 15.614], [10.54, 9.985, 23.217], [8.632, 3.178, 17.716], [4.341, 2.694, 19.498], [3.996, 1.243, 23.586], [5.683, 6.08, 18.376], [7.873, 1.238, 22.118], [5.379, 1.027, 19.387], [4.037, 6.486, 21.632], [0.13, 6.63, 14.308], [9.251, 8.239, 23.591], [3.12, 2.774, 17.912], [5.601, 3.523, 18.245], [3.993, 4.741, 23.592], [6.434, 4.736, 23.642], [4.03, 2.994, 21.632], [7.141, 4.722, 17.842], [5.29, 6.488, 23.217], [9.329, 9.876, 19.441], [2.624, 4.739, 22.116], [9.402, 3.077, 19.603], [9.554, 6.476, 19.466], [4.13, 6.72, 19.414], [6.756, 2.988, 21.828], [10.542, 6.488, 23.213], [8.448, 9.796, 17.666], [0.115, 4.785, 19.889], [10.063, 10.162, 14.753], [7.29, 0.017, 13.858], [9.282, 2.986, 21.634], [1.616, 4.532, 18.457], [1.713, 1.236, 17.752], [7.872, 4.738, 22.117], [4.126, 10.048, 19.591], [9.284, 9.986, 21.633], [1.186, 4.738, 23.639], [8.382, 6.369, 17.83], [1.521, 8.302, 18.171], [1.185, 1.237, 23.645], [6.442, 8.239, 23.643], [6.759, 9.987, 21.825], [5.285, 2.988, 23.215], [3.102, 7.024, 17.765], [2.796, 1.193, 19.965], [6.76, 6.489, 21.831], [5.292, 9.986, 23.216], [1.509, 9.988, 21.829], [4.035, 9.984, 21.634], [0.09, 8.199, 19.629], [9.285, 6.489, 21.631], [0.599, 10.247, 18.452], [2.628, 8.239, 22.117], [2.622, 1.238, 22.118], [0.67, 2.711, 18.73], [3.124, 4.787, 19.822], [1.512, 6.49, 21.823], [0.655, 6.376, 18.046], [10.536, 2.986, 23.218], [9.553, 4.101, 15.499], [7.877, 8.238, 22.118], [1.192, 8.236, 23.64], [2.729, 8.305, 19.968], [8.204, 1.723, 15.597], [1.767, 6.372, 15.607], [8.45, 5.623, 14.353], [5.275, 8.422, 19.503], [3.179, 9.977, 17.798], [2.377, 0.798, 15.87], [6.835, 8.102, 17.914], [0.397, 6.887, 11.844], [3.734, 6.3, 14.867], [1.308, 3.08, 14.242], [2.702, 2.9, 12.127], [8.705, 6.6, 12.144], [4.395, 4.025, 16.084], [8.895, 10.372, 12.486], [0.159, 1.822, 16.378], [8.594, 1.236, 19.968], [6.624, 2.314, 13.787], [4.361, 0.137, 16.022], [6.1, 9.577, 16.231], [0.974, 8.33, 15.961]]}, "notes_on_the_results": {"known_limit": "Where our DFT code holds a lanthanide's 4f shell in the core, it uses pslibrary's PAW files with an added f projector. That projector was set by agreement with VASP, so a repeat in VASP isn't wholly independent. "}, "run_times": ["melt and quench of 2 cells with the learned potential PET-MAD, 64 runs (164 atoms): 2,757 to 4,960 s each on 4 vCPUs (AMD EPYC, Intel Xeon).", "r²SCAN relaxation in our DFT code, 127 runs (164 atoms): 118 to 1,465 s each on 16 vCPUs (AMD EPYC, Intel Xeon).", "HSE06 single point in our DFT code, 4 runs (164 atoms): 840 to 1,235 s each on 16 vCPUs (Intel Xeon)."]}